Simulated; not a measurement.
{"property": "binding energies and charge levels of a defect pair", "host": "β-Ga₂O₃", "formula": "Ga2O3", "space_group": "C2/m", "defect": "Mg on a site of Ga next to S on a site of O", "symbol": "Mg_Ga–S_O", "method": "The defects' values and the gaps are calculated by DFT, and not measured. The main ones are the hybrid HSE06's, with PBE0's and r²SCAN's beside them where those were obtained. The program is the DFT code, a plane-wave PAW code, at 420 eV, with one mean-value k-point in each supercell. In every functional the cell is held at r²SCAN's lattice, and the host's sites and the distances between them are r²SCAN's. At each charge r²SCAN relaxed many starts in the small cell (sites, bonds made or broken, spins and random moves), and the best of those in the main cell. HSE06 then relaxed the best few at the charges that might be stable, with further starts where a carrier might settle on one atom. PBE0, whose gap is wider, relaxed HSE06's lowest states again. Charged cells have Kumagai and Oba's correction (Phys. Rev. B 89, 195205), by our own code, with the static permittivity. Band edges are the perfect crystal's in the same functional, a hybrid's from a coarse mesh plus r²SCAN's change to a fine one, and they aren't shifted to the measured gap. As a check of the size, r²SCAN's lowest structures were relaxed again in the large cell. There is no spin–orbit coupling, dispersion term or vibrational energy. Each run's spin is collinear and fixed. Open shells with no net spin were tried only on dangling bonds in a covalent crystal, or where some moments had turned over by themselves. Holes on separate anions were mostly tried only with parallel spins, so their net spin is undecided.", "known_error": "Against 60 measured levels of pairs, most of them in Si and none a deep one in an oxide, this method's HSE06 missed by 0.09 eV on average and by at most 0.42, so close levels or spins may be in the wrong order, and 14 of the 60 came out metastable or at or beyond a band's edge. Against 18 measured binding energies HSE06 missed by 0.21 eV on average and by at most 0.74, nearly always binding too strongly. Other functionals' values weren't checked against measurements. Levels in wide-gap oxides and nitrides are probably less sure, since they move with the share of exact exchange. The large cell moved about 95% of r²SCAN's levels and bindings by 0.09 eV or less, though it tends to move a layered host's further. Searching 61 defects again, with three times the random moves, found a lower state in HSE06 for 5 of them, by 0.2 to 0.5 eV, and at 7 of 183 stable charges.", "definitions": "The two parts are nearest neighbours of their kinds of site, except where an atom has left its site and joins them, and an interstitial lies beside its partner or on an atom beside it. A binding energy is the separate parts' energy less the pair's, so it's positive where they attract. At a fixed charge the parts share it in the cheapest way that their counted states allow, which may leave a hole (h⁺) or an electron (e⁻) to the crystal. At a given Fermi level each has its own stable charge, and electrons come and go at that level. A neutral defect is the lowest of its neutral state and its charged ones with their carriers given to the crystal, at the band's edge or self-trapped. Each charge has the lowest sites, shape and spin that were found for it, so a level may join states on unlike sites. Levels are thermodynamic. Stable charges, structures and unlabelled values are HSE06's. A level at or just beyond an edge is of a localised state, and may lie inside the real gap, above all where HSE06's is too narrow. Another functional's values are for the same charges, from its own valence band, and may lie outside its own gap. They're left out where no such state was obtained in it, or its lowest isn't counted. A state isn't counted if a carrier has over 30% of its weight spread on the far half of the atoms, so shallow, hydrogen-like levels are missing, and such a donor or acceptor shows as charged across the gap. Nor is one in which the host breaks down at an extreme charge, by joining its anions with more holes than the parts bring or by further atoms leaving their sites, though most that have a milder charge's shape do count, as do most pairs with v_O at +2. Such states weren't searched in full. A state's energy is its cell's less the perfect cell's, with its electrons exchanged at the valence band's top and no reservoir for its atoms. Its nearest atoms are in Å from its middle. An atom's moment is the spin in its share of the cell, which can be a neighbour's dangling bond's. A small v is a vacancy.", "notes_with_values_in_HSE06_unless_they_name_another_method": ["Some of these results are doubtful; see the notes after them."], "band_gap_eV": {"HSE06": 4.18, "PBE0": 4.9, "r2SCAN": 3.03}, "binding_energies": {"at_fixed_charge": [{"reaction": "Mg_Ga(+1) + S_O(+4) → Mg_Ga–S_O(+5)", "doubt": "Undecided, since in HSE06 it would move by -1.6 eV with the rearranged states that aren't counted.", "binding_eV": {"HSE06": 3.49, "PBE0": 3.5}}, {"reaction": "Mg_Ga(-1) + S_O(+4) → Mg_Ga–S_O(+3)", "binding_eV": {"HSE06": 1.99, "PBE0": 1.99, "r2SCAN": 1.96, "r2SCAN_in_the_large_cell": 1.93}}, {"reaction": "Mg_Ga(-1) + S_O(+2) → Mg_Ga–S_O(+1)", "binding_eV": {"HSE06": 0.88, "PBE0": 0.89, "r2SCAN": 0.87, "r2SCAN_in_the_large_cell": 0.88}}, {"reaction": "Mg_Ga(-1) + S_O(0) → Mg_Ga–S_O(-1)", "binding_eV": {"HSE06": -0.09, "PBE0": -0.09, "r2SCAN": -0.09, "r2SCAN_in_the_large_cell": -0.09}}], "by_fermi_level_in_HSE06": [{"fermi_level": "the host's own trapped hole's", "reaction": "Mg_Ga(+1) + S_O(+4) → Mg_Ga–S_O(+5)", "doubt": "Undecided, since in HSE06 it would move by -1.1 eV with the rearranged states that aren't counted.", "binding_eV": {"HSE06": 3.49}}, {"fermi_level": "mid-gap", "reaction": "Mg_Ga(-1) + S_O(0) → Mg_Ga–S_O(-1)", "binding_eV": {"HSE06": -0.09}}, {"fermi_level": "the conduction band's bottom", "reaction": "Mg_Ga(-1) + S_O(0) → Mg_Ga–S_O(-1)", "binding_eV": {"HSE06": -0.09}}], "between_neutral_defects_in_HSE06": {"binding_eV": {"HSE06": 0.82}, "with_their_carriers_in_the_crystal": []}, "further_apart_in_r2SCAN": {"charge": -1, "about": "Some pairings beyond nearest neighbours, on the nearest pair's kinds of site, each relaxed once at its spin, with no search. A negative energy means that it's bound more strongly.", "pairings": [{"sites_apart_Å": 3.53, "energy_above_the_nearest_pair_eV": {"r2SCAN": -0.1}}, {"sites_apart_Å": 3.65, "energy_above_the_nearest_pair_eV": {"r2SCAN": -0.12}}, {"sites_apart_Å": 4.4, "energy_above_the_nearest_pair_eV": {"r2SCAN": -0.1}}]}}, "stable_charges_in_HSE06": [5, 3, 1, -1], "charge_transition_levels": [{"transition": "(+5/+3)", "above_valence_band_eV": {"HSE06": 1.34, "PBE0": 1.73, "r2SCAN": 0.43, "r2SCAN_in_the_large_cell": 0.42}, "below_conduction_band_in_HSE06_eV": 2.84}, {"transition": "(+3/+1)", "above_valence_band_eV": {"HSE06": 1.74, "PBE0": 2.12, "r2SCAN": 0.79, "r2SCAN_in_the_large_cell": 0.78}, "below_conduction_band_in_HSE06_eV": 2.45}, {"transition": "(+1/-1)", "above_valence_band_eV": {"HSE06": 2.04, "PBE0": 2.43, "r2SCAN": 1.12, "r2SCAN_in_the_large_cell": 1.13}, "below_conduction_band_in_HSE06_eV": 2.15}], "levels_of_metastable_charges_between": [{"transition": "(+5/+4)", "above_valence_band_eV": {"HSE06": 2.4}, "below_conduction_band_in_HSE06_eV": 1.78}, {"transition": "(+4/+3)", "above_valence_band_eV": {"HSE06": 0.28}, "below_conduction_band_in_HSE06_eV": 3.9}, {"transition": "(+3/+2)", "above_valence_band_eV": {"HSE06": 2.62, "r2SCAN": 1.47}, "below_conduction_band_in_HSE06_eV": 1.56}, {"transition": "(+2/+1)", "above_valence_band_eV": {"HSE06": 0.85, "r2SCAN": 0.11}, "below_conduction_band_in_HSE06_eV": 3.34}, {"transition": "(+1/0)", "above_valence_band_eV": {"HSE06": 2.38, "r2SCAN": 1.28}, "below_conduction_band_in_HSE06_eV": 1.81}, {"transition": "(0/-1)", "above_valence_band_eV": {"HSE06": 1.7, "r2SCAN": 0.96}, "below_conduction_band_in_HSE06_eV": 2.49}], "parts_alone": {"Mg_Ga": {"stable_charges_in_HSE06": [1, 0, -1], "charge_transition_levels": [{"transition": "(+1/0)", "above_valence_band_eV": {"HSE06": 0.39, "PBE0": 0.77}, "below_conduction_band_in_HSE06_eV": 3.79}, {"transition": "(0/-1)", "above_valence_band_eV": {"HSE06": 0.79, "PBE0": 1.18, "r2SCAN": 0.24, "r2SCAN_in_the_large_cell": 0.24}, "below_conduction_band_in_HSE06_eV": 3.4}]}, "S_O": {"stable_charges_in_HSE06": [4, 2, 0], "charge_transition_levels": [{"transition": "(+4/+2)", "above_valence_band_eV": {"HSE06": 1.18, "PBE0": 1.57, "r2SCAN": 0.25, "r2SCAN_in_the_large_cell": 0.26}, "below_conduction_band_in_HSE06_eV": 3.0}, {"transition": "(+2/0)", "above_valence_band_eV": {"HSE06": 1.55, "PBE0": 1.94, "r2SCAN": 0.64, "r2SCAN_in_the_large_cell": 0.64}, "below_conduction_band_in_HSE06_eV": 2.63}], "levels_of_metastable_charges_between": [{"transition": "(+4/+3)", "above_valence_band_eV": {"HSE06": 1.83, "r2SCAN": 0.7}, "below_conduction_band_in_HSE06_eV": 2.35}, {"transition": "(+3/+2)", "above_valence_band_eV": {"HSE06": 0.53, "r2SCAN": -0.2}, "below_conduction_band_in_HSE06_eV": 3.65}, {"transition": "(+2/+1)", "above_valence_band_eV": {"HSE06": 2.06, "PBE0": 2.45, "r2SCAN": 0.9, "r2SCAN_in_the_large_cell": 0.9}, "below_conduction_band_in_HSE06_eV": 2.13}, {"transition": "(+1/0)", "above_valence_band_eV": {"HSE06": 1.05, "PBE0": 1.43, "r2SCAN": 0.38, "r2SCAN_in_the_large_cell": 0.38}, "below_conduction_band_in_HSE06_eV": 3.14}]}}, "states": [{"method": "HSE06", "charge": 5, "stable_for_fermi_levels_eV": [0.0, 1.34], "net_spin_μB": 0, "structure": "One Mg lies between the sites, with 5 O at 1.87 to 2.16 Å, 1 Ga at 2.58 Å and 1 S at 2.60 Å. One S lies 0.50 Å from a 4-fold site of Ga, with 3 O at 1.52 to 1.54 Å and 1 Mg at 2.60 Å. A 3-fold site of O is empty, 3.40 Å from the Mg and 1.62 Å from the S. Those two atoms are 2.60 Å apart. Of the host's other atoms, these have drawn together: O–Ga from 3.29 to 2.10 Å. Of the host's other atoms, these have drawn apart: Ga–O from 2.01 to 2.71 Å and O–Ga from 2.08 to 2.97 Å.", "energy_eV": {"HSE06": 1516.278}, "of_which_Kumagai_Oba_correction_eV": 3.48, "nearest_atoms": ["Mg -1.66 -0.41 -0.93", "S 0.57 -0.56 0.41", "O -0.81 -0.55 1.05", "O 1.09 -2.00 0.55", "O 0.21 -0.52 -1.09", "O -2.93 0.88 -0.27", "O -2.81 -1.91 -0.39", "O -1.81 0.54 -2.85", "Ga 3.23 0.97 0.91", "Ga -3.48 0.99 -2.10", "Ga -3.52 -0.55 0.98", "Ga -0.57 3.02 0.06", "O 3.18 2.44 -0.26", "O 0.53 0.97 3.15"], "next_state_found": {"method": "HSE06", "higher_by_eV": {"HSE06": 0.54}, "net_spin_μB": 0, "structure": "One O lies between the sites, with 1 S at 1.55 Å, 1 Ga at 1.98 Å, 1 Mg at 2.09 Å and 3 O at 2.30 to 2.57 Å. One Mg lies between the sites, with 6 O at 1.87 to 2.15 Å, 1 Ga at 2.44 Å and 1 S at 2.60 Å. One S lies between the sites, with 3 O at 1.54 to 1.56 Å and 1 Mg at 2.60 Å. A 4-fold site of Ga is empty, 1.28 Å from the O, 1.42 Å from the Mg and 1.35 Å from the S. A 3-fold site of O is empty, 2.02 Å from the O, 3.23 Å from the Mg and 1.48 Å from the S. A 3-fold site of O is empty, 1.11 Å from the O, 1.88 Å from the Mg and 2.59 Å from the S. Of the host's other atoms, these have drawn apart: Ga–O from 1.94 to 2.63 Å."}}, {"method": "HSE06", "charge": 4, "stable_for_fermi_levels_eV": null, "net_spin_μB": 1, "structure": "One O lies between the sites, with 1 S at 1.53 Å, 1 Ga at 2.02 Å, 1 Mg at 2.05 Å and 2 O at 2.51 to 2.61 Å. One Mg lies between the sites, with 6 O at 1.88 to 2.20 Å, 1 Ga at 2.49 Å and 1 S at 2.75 Å. One S lies between the sites, with 2 O at 1.53 Å and 1 Mg at 2.75 Å. A 4-fold site of Ga is empty, 1.29 Å from the O, 1.38 Å from the Mg and 1.45 Å from the S. A 3-fold site of O is empty, 2.11 Å from the O, 3.21 Å from the Mg and 1.03 Å from the S. A 3-fold site of O is empty, 1.03 Å from the O, 1.98 Å from the Mg and 2.53 Å from the S. Of the host's other atoms, these have drawn apart: Ga–O from 1.94 to 2.86 Å. Its largest moments, in μB, are 0.55 on S, 0.13 on O and 0.12 on O.", "energy_eV": {"HSE06": 1518.678}, "of_which_Kumagai_Oba_correction_eV": 2.364}, {"method": "HSE06", "charge": 3, "stable_for_fermi_levels_eV": [1.34, 1.74], "net_spin_μB": 0, "structure": "One Mg lies 0.48 Å from a 6-fold site of Ga, with 5 O at 1.93 to 2.23 Å and 1 S at 2.50 Å. One S lies between the sites, with 2 O at 1.58 to 1.59 Å, 1 Ga at 2.37 Å and 1 Mg at 2.50 Å. A 3-fold site of O is empty, 2.31 Å from the Mg and 1.29 Å from the S. Those two atoms are 2.50 Å apart. Of the host's other atoms, these have drawn apart: Ga–O from 1.94 to 2.63 Å and Ga–O from 1.94 to 2.91 Å.", "energy_eV": {"HSE06": 1518.958}, "of_which_Kumagai_Oba_correction_eV": 1.334, "nearest_atoms": ["Mg -0.57 0.72 1.24", "S 0.61 0.13 -0.89", "O 2.13 0.39 -1.26", "O 0.07 1.61 -0.70", "O -0.58 2.35 2.28", "O -2.29 0.64 0.37", "O -0.57 -0.96 2.26", "O 1.51 0.70 1.63", "Ga -0.45 -2.54 1.06", "Ga -0.63 -0.81 -2.68"], "next_state_found": {"method": "HSE06", "higher_by_eV": {"HSE06": 0.3}, "net_spin_μB": 0, "structure": "One Mg lies between the sites, with 6 O at 1.88 to 2.28 Å, 1 Ga at 2.53 Å and 1 S at 2.75 Å. One S lies 0.87 Å from a 3-fold site of O, with 2 O at 1.60 to 1.62 Å, 1 Ga at 2.42 Å and 1 Mg at 2.75 Å. A 4-fold site of Ga is empty, 1.31 Å from the Mg and 1.49 Å from the S. Those two atoms are 2.75 Å apart. Of the host's other atoms, these have drawn apart: Ga–O from 1.94 to 2.94 Å and O–Ga from 1.94 to 3.10 Å."}}, {"method": "HSE06", "charge": 2, "stable_for_fermi_levels_eV": null, "net_spin_μB": 1, "structure": "One Mg lies 0.33 Å from a 6-fold site of Ga, with 5 O at 1.95 to 2.10 Å and 1 S at 2.54 Å. One S lies 0.89 Å from a 3-fold site of O, with 1 O at 1.58 Å, 1 Ga at 2.32 Å and 1 Mg at 2.54 Å. Those two atoms are 2.54 Å apart. Of the host's other atoms, these have drawn apart: Ga–O from 1.94 to 2.82 Å. Its largest moments, in μB, are 0.60 on S and 0.15 on O.", "energy_eV": {"HSE06": 1521.581}, "of_which_Kumagai_Oba_correction_eV": 0.67}, {"method": "HSE06", "charge": 1, "stable_for_fermi_levels_eV": [1.74, 2.04], "net_spin_μB": 0, "structure": "One Mg lies on a 6-fold site of Ga, with 5 O at 1.98 to 2.12 Å and 1 S at 2.70 Å. One S lies 0.72 Å from a 3-fold site of O, with 1 O at 1.67 Å, 2 Ga at 2.25 to 2.38 Å and 1 Mg at 2.70 Å. Those two atoms are 2.70 Å apart. Of the host's other atoms, these have drawn apart: Ga–O from 1.94 to 2.87 Å.", "energy_eV": {"HSE06": 1522.429}, "of_which_Kumagai_Oba_correction_eV": 0.198, "nearest_atoms": ["Mg -0.48 0.96 0.82", "S 0.48 -0.96 -0.82", "O 1.85 -1.76 -1.35", "O -2.36 0.78 0.23", "O -0.62 2.46 2.12", "O -0.06 2.39 -0.52", "O 1.49 0.84 1.42", "O -0.62 -0.77 2.04", "Ga -0.73 -0.73 -2.70", "Ga -0.53 -2.37 0.81"], "next_state_found": {"method": "HSE06", "higher_by_eV": {"HSE06": 0.2}, "net_spin_μB": 0, "structure": "One Mg lies on a 6-fold site of Ga, with 5 O at 1.96 to 2.16 Å and 1 S at 2.43 Å. One S lies 0.73 Å from a 3-fold site of O, with 1 O at 1.69 Å, 1 Ga at 2.22 Å and 1 Mg at 2.43 Å. Those two atoms are 2.43 Å apart. Of the host's other atoms, these have drawn apart: O–Ga from 1.94 to 2.87 Å."}}, {"method": "HSE06", "charge": 0, "stable_for_fermi_levels_eV": null, "net_spin_μB": 1, "structure": "One Mg lies on a 6-fold site of Ga, with 5 O at 1.97 to 2.13 Å and 1 S at 2.55 Å. One S lies 0.57 Å from a 3-fold site of O, with 2 Ga at 2.21 to 2.33 Å, 3 O at 2.49 to 2.83 Å and 1 Mg at 2.55 Å. Those two atoms are 2.55 Å apart. Its largest moments, in μB, are 0.59 on S and 0.26 on O.", "energy_eV": {"HSE06": 1524.806}, "of_which_Kumagai_Oba_correction_eV": 0}, {"method": "HSE06", "charge": -1, "stable_for_fermi_levels_eV": [2.04, 4.18], "net_spin_μB": 0, "structure": "One S lies 0.49 Å from a 3-fold site of O, with 2 Ga at 2.16 to 2.26 Å and 1 Mg at 2.39 Å. One Mg lies on a 6-fold site of Ga, with 5 O at 1.98 to 2.17 Å and 1 S at 2.39 Å. Those two atoms are 2.39 Å apart.", "energy_eV": {"HSE06": 1526.503}, "of_which_Kumagai_Oba_correction_eV": 0.114, "nearest_atoms": ["S -0.44 -0.85 0.72", "Mg 0.44 0.85 -0.72", "O 2.35 0.72 -0.20", "O 0.54 2.36 -2.05", "O 0.00 2.34 0.60", "O -1.57 0.76 -1.38", "Ga 0.57 -0.81 2.63", "O 0.54 -0.88 -2.04", "Ga 0.42 -2.41 -0.67"]}], "search": {"charges_tried": [-3, -2, -1, 0, 1, 2, 3, 4, 5, 6, 7, 8], "r2SCAN_relaxations_in_the_small_cell": 638, "r2SCAN_relaxations_in_the_main_cell": 72, "HSE06_relaxations": 41}, "host_crystal": {"lattice": "relaxed in r²SCAN", "primitive_cell_Å": ["0.0000 3.0389 0.0000", "-1.3883 0.0000 5.6397", "6.1273 -1.5195 0.0024"], "atoms_Å": ["Ga 0.7000 0.0000 1.6630", "Ga 4.0390 1.5195 3.9792", "Ga 3.9246 0.0000 1.0480", "Ga 0.8144 1.5195 4.5941", "O 1.1667 0.0000 3.4363", "O 3.5723 1.5195 2.2059", "O 2.0360 0.0000 0.3591", "O 2.7030 1.5195 5.2830", "O 5.0319 0.0000 4.2674", "O -0.2929 1.5195 1.3748"], "static_permittivity_in_r2SCAN_xx_yy_zz": [10.2, 10.4, 12.2], "supercells": {"small": {"atoms": 80, "nearest_image_Å": 9.5}, "main": {"atoms": 170, "nearest_image_Å": 12.6, "matrix": [[-2, -2, -1], [-4, 1, 0], [1, -1, -2]], "k_point": [0.23, -0.188, -0.083]}, "large": {"atoms": 340, "nearest_image_Å": 16.3}}}, "notes_on_the_results": {"notes_with_values_in_HSE06_unless_they_name_another_method": ["Mg_Ga–S_O(+5) has rearranged so that the S lies 0.50 Å from a site of Ga, so its binding and levels aren't those of a plain pair on nearest sites.", "Mg_Ga–S_O(+5) has a charge correction of 3.5 eV, so its energy is less sure.", "Mg_Ga–S_O(+5) fits a point charge poorly, so its correction may be off by 0.2 eV, by a rough estimate.", "Mg_Ga–S_O(+7) has a state in which atoms of the host have joined or left their sites, which isn't counted, whether the host or a guest holds the further holes. It would lie under the less positive charges for a Fermi level below 0.82 eV.", "S_O(+4) has a charge correction of 2.5 eV, so its energy is less sure.", "S_O(+4) has a state in which atoms of the host have joined or left their sites, which isn't counted, whether the host or a guest holds the further holes. It would lie under the less positive charges for a Fermi level below 1.31 eV. The state that is given lies 0.26 eV above it.", "S_O(+5) has a state in which atoms of the host have joined or left their sites, which isn't counted, whether the host or a guest holds the further holes. It would lie under the less positive charges for a Fermi level below 1.03 eV.", "S_O(+6) has a state in which atoms of the host have joined or left their sites, which isn't counted, whether the host or a guest holds the further holes. It would lie under the less positive charges for a Fermi level below 1.29 eV.", "In HSE06 the host traps a hole by itself, 0.24 eV from the band's edge, so a further one that a defect holds no more than 0.05 eV deeper isn't counted."]}, "run_times": ["search of many r²SCAN relaxations, four at a time, in the small cell, 14 runs (80 atoms): 788 to 1,571 s each on 16 vCPUs (AMD EPYC, Intel Xeon).", "r²SCAN relaxation, in the main cell, 76 runs: 52 to 364 s each on 8 vCPUs (AMD EPYC, Intel Xeon).", "HSE06 band edges, in the primitive cell (10 atoms): 16 s on 32 vCPUs (AMD EPYC).", "r²SCAN band edges, in the primitive cell, 2 runs (10 atoms): 4 to 44 s each on 32 vCPUs (AMD EPYC).", "HSE06 relaxation, in the main cell, 42 runs: 7 to 22 s each on one H100.", "r²SCAN relaxation, in the large cell: 58 s on 32 vCPUs (AMD EPYC).", "r²SCAN relaxation, in the large cell, 5 runs: 6 to 8 s each on one H100.", "PBE0 relaxation, in the main cell, 6 runs: 6 to 7 s each on one H100.", "PBE0 band edges, in the primitive cell (10 atoms): 13 s on 32 vCPUs (AMD EPYC)."]}